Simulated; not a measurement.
{"material": "amorphous Al₆₃Si₃₇ oxynitride with 22% N", "family": "amorphous high-κ oxides", "design": {"base": "Al", "second": "Si", "second_percent": 37, "third": null, "third_percent": 0, "fourth": null, "fourth_percent": 0, "nitrogen": 22}, "nominal_atomic_percent": {"Al": 25.02, "N": 13.26, "O": 47.02, "Si": 14.69}, "method": "The learned potential PET-MAD-S 1.6 cooled 6 melts of about 101 atoms (starting temperature 3900 to 4300 K) at 86 to 95 K/ps, with its pressure corrected to DFT's, to 45% of their starting temperature, and then to 300 K in a few ps. r²SCAN+rVV10 then relaxed each glass's atoms and volume at 0 K. Springs kept the hot anions from pairing. So fast a quench leaves more disorder than a real glass has, and the composition may really crystallise or unmix. VASP then calculated the cells in r²SCAN+rVV10 at one k-point, without spin. A cell counts as relaxed if no force is over 0.15 eV/Å. A learned potential proposes how the ions follow a strain or a field, and directions in which it slides are pinned. That can leave one cell's modulus a fifth too high. The moduli are Voigt's averages, an upper bound. Neighbours are counted within 1.32 times the cation's usual distance to its three nearest anions, and their means are over the cations. The mean bond length averages each kind of bond's median. The formation energy is from the elements' crystals and molecules, whose runs had their own cutoff and k-meshes, with no correction. The electrons' responses are plain r²SCAN's. The spectrum is of independent electrons on a finer mesh, with the empty bands raised by HSE06's shift. Tauc's line is fitted where α is 30,000 to 200,000 per cm, and no gap is given where it ends well below the cells' lowest transitions. The index is at 633 nm, from ε∞ in a finite field, with that spectrum's dispersion.", "check_against_measurements": {"summary": "Against measurements on dense films and bulk glasses of oxides and oxynitrides, this method's mean error, and its root-mean-square error in a change, were: density 1% low and 5% (45 cases); Young's modulus 18% low and 21% (29 cases); index 1% high and 3% (34 cases); dielectric constant κ 3% low and 37% (76 cases); Tauc gap 13% low and 23% (31 cases, and 1 with no value). Over amorphous materials of all sorts, they were 1% high and 2% for 50 bond lengths, and 1% high and 13% for 53 coordination numbers. No formation energy or thermal conductivity was compared.", "properties": {"density": {"bar": "met", "least_change_taken_as_resolved": "12%"}, "Young's modulus": {"bar": "missed, with an error in a change of 21% (23% among films), against a bar of 11% and 64% for predicting no change", "least_change_taken_as_resolved": "26%"}, "refractive index": {"bar": "missed, with an error in a change of 4.1% among films, against a bar of 3.5% and 19% for predicting no change", "least_change_taken_as_resolved": "7%"}, "dielectric constant κ": {"bar": "missed, with an error in a change of 37% (45% among films), against a bar of 15% and 90% for predicting no change", "least_change_taken_as_resolved": "57%"}, "Tauc gap": {"bar": "missed, with an error in a change of 23%, against a bar of 9% and 39% for predicting no change", "least_change_taken_as_resolved": "26%"}, "mean bond length": {"bar": "missed, with an error in a change of 2.7% among films, against a bar of 2% and 22% for predicting no change", "least_change_taken_as_resolved": "4%"}, "mean coordination number": {"bar": "missed, with an error in a change of 13% (15% among films), against a bar of 10% and 69% for predicting no change", "least_change_taken_as_resolved": "17%"}}}, "density_g_per_cm3": {"mean": 2.855, "standard_error": 0.033, "cells": 6}, "youngs_modulus_gpa": {"mean": 140.756, "standard_error": 6.441, "cells": 6}, "refractive_index": {"mean": 1.699, "standard_error": 0.011, "cells": 4}, "static_dielectric_constant": {"mean": 7.218, "standard_error": 0.413, "cells": 4}, "tauc_gap_ev": {"mean": 5.315, "standard_error": 0.079, "cells": 4}, "mean_coordination": {"mean": 4.224, "standard_error": 0.027, "cells": 6}, "mean_bond_length_angstrom": {"mean": 1.768, "standard_error": 0.004, "cells": 6}, "formation_energy_ev_per_atom": {"mean": -2.642, "standard_error": 0.008, "cells": 6}, "reuss_lower_bound_on_youngs_modulus_gpa": 133.154, "neighbours": {"Al": {"N": {"number": 0.993, "median_distance_angstrom": 1.875}, "O": {"number": 3.349, "median_distance_angstrom": 1.811}}, "N": {"Al": {"number": 1.888, "median_distance_angstrom": 1.875}, "Si": {"number": 1.45, "median_distance_angstrom": 1.71}}, "O": {"Al": {"number": 1.78, "median_distance_angstrom": 1.811}, "Si": {"number": 0.846, "median_distance_angstrom": 1.638}}, "Si": {"N": {"number": 1.303, "median_distance_angstrom": 1.71}, "O": {"number": 2.719, "median_distance_angstrom": 1.638}}}, "spectrum": {"note": "Near and below the gap it includes the defect states that so fast a quench leaves.", "photon_energy_ev": [4.3, 4.8, 5.3, 5.8, 6.3, 6.8, 7.3, 7.8, 8.3], "epsilon_2": [0.002, 0.015, 0.046, 0.131, 0.205, 0.382, 0.626, 0.942, 1.287]}, "notes_on_the_results": {"remarks": ["HSE06's highest filled and lowest empty levels at Γ, which may be a defect's, lie 4.53, 4.41, 4.43, 4.46 eV apart in the cells. It puts the six levels on each side of the gap 0.97 eV further apart, on average, than r²SCAN does.", "Tauc's line is fitted to the cells' mean r²SCAN spectrum of independent electrons, raised by that much, where α is 30,000 to 200,000 cm⁻¹. α first reaches 10,000 cm⁻¹ at 5.45 eV and 100,000 cm⁻¹ at 7.20 eV.", "The cells' own indices are 1.669, 1.720, 1.707, 1.699, and those cells' mean density is 2.851 g/cm³."]}, "run_times": ["melt and quench on the learned potential PET-MAD-S 1.6 (with VASP's single points, to correct its pressure), 6 runs (98 to 103 atoms): 5,021 to 9,996 s each on 4 vCPUs (AMD EPYC).", "r²SCAN+rVV10 relaxation in VASP, 6 runs (98 to 103 atoms): 183 to 346 s each on 16 vCPUs (AMD EPYC, Intel Xeon).", "r²SCAN response to a field in VASP, 4 runs (98 to 103 atoms): 416 to 897 s each on 16 vCPUs (AMD EPYC, Intel Xeon).", "r²SCAN+rVV10 force constants in VASP, 4 runs (98 to 103 atoms): 334 to 507 s each on 16 vCPUs (AMD EPYC, Intel Xeon).", "r²SCAN+rVV10 elastic constants in VASP, 6 runs (98 to 103 atoms): 583 to 1,177 s each on 16 vCPUs (AMD EPYC, Intel Xeon).", "HSE06 levels in VASP, 4 runs (98 to 103 atoms): 84 to 141 s each on 16 vCPUs (AMD EPYC, Intel Xeon).", "r²SCAN optical spectrum in VASP, 4 runs (98 to 103 atoms): 272 to 474 s each on 16 vCPUs (AMD EPYC, Intel Xeon)."]}